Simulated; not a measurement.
{"formula": "TiV4W5", "space_group": "P4/mmm", "property": "orbital make-up of the electronic states", "method": {"name": "r²SCAN, with Löwdin's projections of the states", "program": "our DFT code", "known_error": "In our tests on 61 crystals, our DFT code and VASP agreed within 0.05 eV on a centre and 1 point on a share nine times in ten, but another choice of orbitals often changes a share by 10 to 60% of itself, and typically moves a centre by 0.1 eV, or by 0.3 for an early metal's d and 0.7 for a metal's p."}, "notes": ["Our DFT code projects the states on free atoms' orbitals, made orthogonal by Löwdin's method, and our own script averages over energy, so counts and shares are approximate.", "A shell's centre is the mean energy of the middle 80% of its filled states, over all its element's atoms, and its marks are the means around their 10% and 90% points. Its count includes its share of the bonds, so a formally empty shell has one too.", "Energies are from the Fermi level, and states are counted down to −17 eV. A shell may have gaps between its marks, so its centre is a mean and needn't be a level. Weight in a distant band can pull a mark far out, and the centre too.", "Densities of states are of both spins, and are converged to about 5%, except beside narrow peaks and in dips. Those at the Fermi level are averaged over about 0.1 eV, so beside a steep edge they take in its tail.", "The rest of the states lies in shells that aren't named, such as most elements' outer s, or in no orbital, as between the atoms. Most metals' empty p shells aren't projected on, so their neighbours' counts and shares take in part of that weight.", "These states are calculated without spin–orbit coupling, which would split W 5d."], "structure": {"cell": {"a": 3.077, "c": 15.534}, "sites": [["Ti", "1a", 0, 0, 0], ["V", "2g", 0, 0, 0.2039], ["V", "2g", 0, 0, 0.4017], ["W", "1d", 0.5, 0.5, 0.5], ["W", "2h", 0.5, 0.5, 0.1081], ["W", "2h", 0.5, 0.5, 0.3033]], "relaxed_in": "r²SCAN", "starting_structure": "a calculated one from the Alexandria database"}, "values": {"filled_shells": {"Ti 3d": {"electrons_per_atom": 2.9, "centre_eV": -1.45, "lower_mark_eV": -3.6, "upper_mark_eV": -0.2}, "V 3d": {"electrons_per_atom": 3.9, "centre_eV": -1.6, "lower_mark_eV": -3.7, "upper_mark_eV": -0.3}, "W 5d": {"electrons_per_atom": 5.1, "centre_eV": -2.1, "lower_mark_eV": -4.0, "upper_mark_eV": -0.5}}, "states_at_the_fermi_level_per_eV_per_atom": 1.01, "mean_states_per_eV_per_atom_in_ranges_from_the_fermi_level": {"−1.5 to 0 eV": 1.4, "−0.3 to 0 eV": 1.26, "0 to 0.3 eV": 0.76, "0 to 1.5 eV": 0.5}, "shares_at_the_fermi_level_percent": {"W 5d": 38, "V 3d": 37, "Ti 3d": 10, "the rest": 15}, "states_at_the_fermi_level_per_eV_per_atom_of_its_element": {"Ti 3d": 1.04, "V 3d": 0.93, "W 5d": 0.77}}, "ground_state": {"method": "r²SCAN", "program": "our DFT code", "energy_above_hull_meV_per_atom": 46, "magnetic_order": "none"}, "notes_on_the_results": {"notes": ["Within 1.5 eV of the Fermi level the density of states, per eV and atom and averaged over about 0.1 eV, is highest (1.69) at −0.55 eV. It stays above half of that from −2.33 to +0.08 eV, which reaches beyond those 1.5 eV. Within 1.5 eV of the Fermi level it is lowest (0.28) at +0.90 eV."]}, "run_times": {"this_property": ["Our DFT code, r²SCAN single point with density of states (10 atoms, 432 k-points, 2,205-point k-mesh for the density of states): 17 s on 16 vCPUs (AMD EPYC)."]}}